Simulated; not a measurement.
{"formula": "CuCl2", "space_group": "C2/m", "property": "relaxed structure and ground state", "method": {"name": "vdW-DF3-opt2", "program": "VASP 6.6.1", "in_general": "The crystal is relaxed with density functional theory in VASP, a plane-wave PAW code, using vdW-DF3-opt2, a nonlocal van der Waals functional, with spin. DFT starts from a learned potential's guess (PET-MAD or PET-OMat) where that lies near the starting structure, and from the starting structure too where the guess goes far. A few collinear magnetic orders are tried wherever a moment survives, and the relaxation keeps the starting symmetry unless such an order lowers it. All this is at 0 K, for perfectly ordered crystals, without zero-point energy, spin–orbit coupling or a Hubbard U. VASP gives the energies, forces and stresses, and our own optimiser moves the atoms and the cell, with the stress corrected for the finite cutoff."}, "caution": "Some of these results are doubtful; see the notes after them.", "values": {"volume_Å3_per_atom": 21.3, "density_g_per_cm3": 3.49, "formation_energy_eV_per_atom": -0.679, "band_gap_eV": 0.36, "least_direct_gap_eV": 0.49, "magnetic_order": "antiferromagnetic", "net_spin_moment_μB_per_formula_unit": 0.0, "largest_atomic_spin_moment_μB": 0.45}, "structure": {"cell": {"a": 6.871, "b": 3.294, "c": 6.592, "beta": 121.05}, "sites": [["Cu", "2a", 0, 0, 0], ["Cl", "4i", 0.2666, 0, 0.7577]], "relaxed_in": "vdW-DF3-opt2", "starting_structure": "a measured one from the Crystallography Open Database", "before_relaxation": {"space_group": "C2/m", "cell": {"a": 6.904, "b": 3.299, "c": 6.635, "beta": 119.5}, "sites": [["Cu", "2a", 0, 0, 0], ["Cl", "4i", 0.2754, 0, 0.7706]]}}, "measured": ["Measured at an unlisted temperature: a = 6.904 Å, b = 3.299 Å, c = 6.635 Å and β = 119.50° (Burns and Hawthorne, American Mineralogist 78, 187, 1993; COD 9001506). The relaxed volume is 2.8% smaller. In the measured cell, the relaxed fractional coordinates put every atom within 0.08 Å of its measured place."], "notes_on_the_results": {"notes": ["Relaxed CuCl₂: space group C2/m, 3 atoms in the primitive cell, 21.30 Å³ per atom, 3.49 g/cm³", "Neighbours: Cu has 6 Cl (4 at 2.28 and 2 at 2.99 Å). Cl has 3 Cu (2 at 2.28 and 1 at 2.99 Å, the nearest two 93° apart). The shortest Cu–Cu distance is 3.29 Å.", "The strongest bonds, judged by their lengths, form chains, and the shortest contact between those is Cu–Cl at 2.99 Å.", "Formation energy: −0.679 eV per atom, from fcc Cu (space group Fm-3m) and Cl₂ molecules.", "Magnetism: antiferromagnetic, with no net moment. Spins are opposed in half of the Cu–Cu pairs at 3.29 Å and in 3/4 at 3.81 Å. The moments within atomic spheres, whose radii are about 0.4 of each atom's shortest bond and so grow with it, are Cu ±0.45; Cl ±0.16 and 0.00 μB.", "This is the lowest state found from ten collinear starts. On the structure relaxed from parallel spins, rougher runs with fewer k-points give the states these energies in meV per Cu, by the share of Cu–Cu pairs that are opposed: this order (half at 3.32 Å, 3/4 at 3.79 Å and 1/4 at 5.90 Å), −28; half at 3.32 Å, 1/4 at 3.79 Å and 1/4 at 5.90 Å, −28; half at 3.32 Å, 1/4 at 3.79 Å and 3/4 at 5.90 Å, −27; none at 3.32 Å, none at 3.79 Å and all at 5.90 Å, −12.5; parallel, 0; all at 3.32 Å, half at 3.79 Å and half at 5.90 Å, +2.2. With each relaxed and with the full k-points, this state lies 32 meV per Cu below parallel spins. The list leaves out further states, from −11.9 up. In the list, the state at 0 is a metal.", "By our own fit to the orders' energies, the couplings compete. So a non-collinear order, which this search leaves out, is likely to be lower.", "This order strains the crystal by up to 0.5% and shifts atoms by up to 0.02 Å, which is averaged out in the structure above.", "Band gap (vdW-DF3-opt2): 0.36 eV, indirect. The least direct gap is 0.49 eV. That is in the zone of the magnetic cell, which is 4 times as large as the crystal's primitive cell and folds its bands."]}, "run_times": {"this_calculation": ["VASP, vdW-DF3-opt2 single point, 16 runs (light settings): from 19 s (3 atoms, 240 k-points) to 2.1 min (12 atoms, 64 k-points, spin-polarised) on 16 vCPUs, summing to 17 min.", "The learned potential PET-OMat, finite-difference Hessian to precondition DFT's relaxation, 5 runs: from 6 s (3 atoms) to 7 s (12 atoms) on 4 vCPUs (AMD EPYC), summing to 32 s.", "VASP, vdW-DF3-opt2 relaxation, 5 runs (spin-polarised): from 3.6 min (3 atoms, 324 k-points, 5 steps) to 13 min (12 atoms, 120 k-points, 3 steps) on 16 vCPUs (AMD EPYC), summing to 38 min.", "VASP, vdW-DF3-opt2 single point with band energies (12 atoms, 120 k-points, bands at 490 k-points, spin-polarised): 9.3 min on 16 vCPUs (AMD EPYC).", "Together these used 17 vCPU-hours."]}}